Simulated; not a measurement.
{"formula": "Sr2Al2O5", "space_group": "Ima2", "property": "Seebeck coefficient against doping and temperature", "of": {"carriers": "electrons"}, "method": {"name": "Boltzmann equation at a constant relaxation time, on HSE06's bands with spin–orbit coupling, as our own script fitted them to its levels and r²SCAN's", "program": "The DFT code and BoltzTraP2 26.3.1", "known_error": "In our only tests with gaps over 1 eV in r²SCAN, on three oxides and TiCoSb, whose gaps reach 2.2 eV, it fell short of all 14 measured coefficients, typically by a third."}, "notes": ["BoltzTraP2 interpolated the bands from 139 k-points that symmetry leaves distinct, and misses further points near the edges by about 1 meV.", "Each mass is that of one parabolic band with as many electrons and the same conductivity or Seebeck coefficient.", "The values without an axis are for grains of all orientations side by side.", "While one sign of carrier conducts, the coefficient depends on how the relaxation time changes with energy, and not on its length. The second set of values has scattering in proportion to the density of states, which in doped crystals missed measurements by more, nearly always falling short, and sometimes had the wrong sign.", "The highest power factor is sought among the dopings of 10¹⁷ to 10²¹ per cm³ that give the coefficient the carriers' own sign, and leave the Fermi level within 0.5 eV of the gap.", "Doping only moves the Fermi level in the static crystal's bands, which is crude at 10²¹ per cm³. Phonon drag and polarons are left out, and whether the crystal can be so doped or so heated isn't calculated.", "The remaining notes are on the crystal's structure and ground state.", "The gap in r²SCAN is typically 20 to 30% too narrow, by our tests."], "caution": "Some of these results are doubtful; see the notes after them.", "structure": {"cell": {"a": 14.867, "b": 5.547, "c": 5.423}, "sites": [["Sr", "8c", 0.1116, 0.0122, 0], ["Al", "4a", 0, 0, 0.4963], ["Al", "4b", 0.25, 0.572, 0.0237], ["O", "4b", 0.25, 0.6739, 0.33], ["O", "8c", 0.0072, 0.7478, 0.2474], ["O", "8c", 0.1414, 0.0489, 0.4858]], "relaxed_in": "r²SCAN", "starting_structure": "a calculated one from the Alexandria database"}, "values": {"net_doping_per_cm3": [1e+18, 1e+19, 1e+20, 1e+21], "seebeck_coefficient_microvolt_per_K": {"300 K": [-397, -207, -66, null], "600 K": [-488, -293, -121, null], "900 K": [-542, -346, -163, null]}, "seebeck_coefficient_with_scattering_by_density_of_states_microvolt_per_K": {"300 K": [-346, -162, -38, null], "600 K": [-435, -242, -78, null], "900 K": [-486, -290, -111, null]}, "seebeck_coefficient_by_axis_microvolt_per_K": {"a": {"300 K": [-396, -206, -65, null], "600 K": [-486, -291, -118, null], "900 K": [-538, -342, -158, null]}, "b": {"300 K": [-398, -208, -67, null], "600 K": [-489, -294, -122, null], "900 K": [-545, -348, -166, null]}, "c": {"300 K": [-397, -207, -66, null], "600 K": [-488, -293, -122, null], "900 K": [-544, -347, -165, null]}}, "conductivity_over_relaxation_time_1e18_per_ohm_m_s": {"300 K": [0.058, 0.57, 5.3, null], "600 K": [0.055, 0.54, 5.1, null], "900 K": [0.051, 0.51, 4.8, null]}, "conductivity_over_relaxation_time_by_axis_1e18_per_ohm_m_s": {"a": {"300 K": [0.061, 0.61, 5.5, null], "600 K": [0.057, 0.57, 5.3, null], "900 K": [0.053, 0.53, 4.9, null]}, "b": {"300 K": [0.058, 0.57, 5.3, null], "600 K": [0.055, 0.55, 5.2, null], "900 K": [0.052, 0.52, 4.9, null]}, "c": {"300 K": [0.054, 0.54, 5.0, null], "600 K": [0.052, 0.51, 4.8, null], "900 K": [0.049, 0.48, 4.6, null]}}, "fermi_level_above_the_conduction_band_bottom_eV": {"300 K": [-0.05, 0.02, 0.15, null], "600 K": [-0.16, -0.04, 0.14, null], "900 K": [-0.3, -0.11, 0.11, null]}, "conductivity_mass_in_electron_masses": {"300 K": [0.49, 0.49, 0.53, null], "600 K": [0.52, 0.52, 0.55, null], "900 K": [0.55, 0.55, 0.58, null]}, "seebeck_mass_in_electron_masses": {"300 K": [0.47, 0.47, 0.48, null], "600 K": [0.48, 0.48, 0.49, null], "900 K": [0.49, 0.49, 0.49, null]}, "highest_power_factor_over_relaxation_time_1e10_W_per_m_K2_s": {"300 K": 2.8, "600 K": 7.5, "900 K": 13}, "doping_at_that_power_factor_per_cm3": {"300 K": 3e+19, "600 K": 7e+19, "900 K": 1e+20}, "seebeck_coefficient_at_that_power_factor_microvolt_per_K": {"300 K": -138, "600 K": -140, "900 K": -144}, "gap_of_these_bands_eV": 4.57}, "ground_state": {"method": "r²SCAN", "program": "dft", "energy_above_hull_meV_per_atom": 52, "magnetic_order": "none"}, "notes_on_the_results": {"notes": ["The bands are r²SCAN's, corrected by a fit to HSE06's own levels at 38 k-points. Near the edges the fit misses a point that is left out of it by about 1 meV, on average.", "The bands have a gap of 4.57 eV, against a gap of 3.57 eV in r²SCAN with spin–orbit coupling.", "Within 0.3 eV of their bottom, the conduction bands have minima at Γ (one valley).", "A null Seebeck coefficient at one doping is where the Fermi level would lie over 0.5 eV beyond the gap, which wasn't calculated."]}, "run_times": {"this_property": ["r²SCAN+SOC single point with band energies, 5 runs (18 atoms, 36 k-points): from 12 s (bands at 17 k-points) to 49 s (bands at 102 k-points) on 16 vCPUs (AMD EPYC), summing to 1.8 min.", "Gaussian-process model of a hybrid's correction to the bands, 3 runs: 1 to 2 s each on 4 vCPUs (AMD EPYC), summing to 5 s.", "HSE06+SOC single point with band energies, 2 runs (18 atoms, 3×3×3 k-mesh, light settings): 2.1 min (bands at 12 k-points) and 3.0 min (bands at 18 k-points) on 16 vCPUs (AMD EPYC).", "BoltzTraP2, band interpolation and Boltzmann transport (18 atoms, 18 bands, 139 irreducible k-points): 8 s on 4 vCPUs (AMD EPYC).", "BoltzTraP2, band interpolation and search for valleys (18 atoms, 18 bands, 139 irreducible k-points): 3 s on 4 vCPUs (AMD EPYC).", "Together these used 1.9 vCPU-hours."]}}